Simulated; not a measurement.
{"formula": "In2S3", "space_group": "R-3", "property": "elastic stiffness", "method": {"name": "r²SCAN, from the stresses under strains of about 1% with the atoms relaxed, at 0 K", "program": "dft", "known_error": "In our tests of r²SCAN on semiconductors and insulators without moments, the bulk modulus was typically 6% from the measured one (167 crystals), and the shear modulus 4%, mostly too high (57)."}, "notes": ["The constants are the independent ones, in Voigt's notation, with x along a and y in the plane of a and b.", "The first three moduli are a polycrystal's, as Hill's means of Reuss's and Voigt's bounds, and they give the sound speeds and the Debye temperature. The hydrostatic bulk modulus is a single crystal's, in the limit of zero pressure. The minimum conductivity is Cahill's estimate of what vibrations alone would carry in the same solid fully disordered, at high temperature, and isn't the crystal's.", "An elastically stable crystal can still have unstable vibrations."], "structure": {"cell": {"a": 6.56, "c": 18.599}, "sites": [["In", "3a", 0, 0, 0], ["In", "3b", 0, 0, 0.5], ["In", "6c", 0, 0, 0.1847], ["S", "18f", 0.0136, 0.3612, 0.7557]], "relaxed_in": "r²SCAN", "starting_structure": "a calculated one from the Open Quantum Materials Database"}, "values": {"bulk_modulus_GPa": 61.0, "shear_modulus_GPa": 26.4, "young_modulus_GPa": 69.1, "poisson_ratio": 0.31, "elastically_stable": true, "elastic_constants_GPa": {"C11": 116, "C12": 49.3, "C13": 33.2, "C33": 92.3, "C44": 18.2, "C14": -1.5, "C15": 2.7}, "density_g_per_cm3": 4.68, "hydrostatic_bulk_modulus_GPa": 60.1, "bulk_modulus_bounds_GPa": [60.1, 61.8], "shear_modulus_bounds_GPa": [24.9, 27.9], "universal_anisotropy_index": 0.63, "bulk_over_shear_modulus": 2.31, "young_moduli_along_x_y_z_GPa": [89.8, 89.8, 79.0], "linear_compressibilities_along_x_y_z_per_TPa": [4.52, 4.52, 7.58], "longitudinal_sound_speed_km_per_s": 4.53, "transverse_sound_speed_km_per_s": 2.37, "mean_sound_speed_km_per_s": 2.65, "debye_temperature_K": 277, "minimum_lattice_thermal_conductivity_W_per_m_K": 0.64}, "measured": ["Measured on In2S3 (I41/amd): bulk modulus 57 GPa (powder, 300 K, synchrotron X-ray diffraction in a diamond anvil cell).", "Measured on In2S3 (I41/amd): density 4.63 g/cm³.", "Measured on In2S3 (β, I41/amd): density 4.613 g/cm³ (single crystal).", "Measured on In2S3 (β, I41/amd): density 4.63 g/cm³ (300 K)."], "ground_state": {"method": "r²SCAN", "program": "dft", "energy_above_hull_meV_per_atom": 43, "magnetic_order": "none"}, "notes_on_the_results": {"notes": ["The remaining notes are on the crystal's structure and ground state.", "The crystal lies 43 meV per atom above another structure of this formula, a measured one (COD 4000813) in space group I4_1/amd.", "At its size, the gap in r²SCAN is typically 20 to 40% too narrow, by our tests, and can be under half the real one."]}, "run_times": {"this_property": ["r²SCAN relaxation in a fixed cell for the elastic constants, 5 runs (10 atoms, 98 k-points): from 4 s (1 step) to 19 s (4 steps) on 16 vCPUs, summing to 57 s."]}}